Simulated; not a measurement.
{"formula": "YSb", "space_group": "Fm-3m", "property": "relaxed structure and ground state", "method": {"name": "LAK", "program": "VASP 6.6.1", "in_general": "The crystal is relaxed with density functional theory in VASP, a plane-wave PAW code, using LAK, a meta-GGA functional, with spin. DFT starts from a learned potential's guess (PET-MAD or PET-OMat) where that lies near the starting structure, and from the starting structure too where the guess goes far. A few collinear magnetic orders are tried wherever a moment survives, and the relaxation keeps the starting symmetry unless such an order lowers it. All this is at 0 K, for perfectly ordered crystals, without zero-point energy, spin–orbit coupling, a Hubbard U or long-range dispersion forces. VASP gives the energies, forces and stresses, and our own optimiser moves the atoms and the cell, with the stress corrected for the finite cutoff."}, "structure": {"cell": {"a": 6.304}, "sites": [["Y", "4a", 0, 0, 0], ["Sb", "4b", 0.5, 0.5, 0.5]], "relaxed_in": "LAK", "starting_structure": "a measured one from the Crystallography Open Database", "before_relaxation": {"space_group": "Fm-3m", "cell": {"a": 6.164}, "sites": [["Y", "4a", 0, 0, 0], ["Sb", "4b", 0.5, 0.5, 0.5]]}}, "values": {"volume_Å3_per_atom": 31.31, "density_g_per_cm3": 5.59, "formation_energy_eV_per_atom": -1.178, "band_gap_eV": 0.0, "magnetic_order": "none"}, "measured": ["Measured at an unlisted temperature: a = 6.164 Å (Schmidt and McMasters, Journal of the Less-Common Metals 21, 415, 1970; COD 1539216). The relaxed volume is 7.0% larger."], "notes_on_the_results": {"notes": ["Relaxed YSb: space group Fm-3m, 2 atoms in the primitive cell, 31.31 Å³ per atom, 5.59 g/cm³", "Neighbours: Y has 6 Sb at 3.15 Å [octahedron]. Sb has 6 Y at 3.15 Å [octahedron].", "Formation energy: −1.178 eV per atom, from hcp Y (space group P6_3/mmc, ferromagnetic in LAK, unlike the real metal) and rhombohedral Sb (space group R-3m).", "Magnetism: no moments. No lower state came from starting with parallel spins.", "Band gap (LAK): none, so it is a metal. Its electrons could fill whole bands, but these overlap the next by at least 0.73 eV. The density of states at the Fermi level, averaged over about 0.1 eV, is 0.10 per eV per atom."]}, "run_times": {"this_calculation": ["VASP, LAK single point, 3 runs (2 atoms, light settings): from 28 s (9×9×9 k-mesh) to 87 s (9×9×9 k-mesh, spin-polarised) on 4 vCPUs (Intel Xeon), summing to 2.7 min.", "The learned potential PET-OMat, finite-difference Hessian to precondition DFT's relaxation, 2 runs (2 atoms): 9 to 10 s each on 4 vCPUs (AMD EPYC).", "VASP, LAK relaxation, 2 runs (2 atoms, 3 steps): 1.9 min (9×9×9 k-mesh) and 3.3 min (12×12×12 k-mesh) on 4 vCPUs (Intel Xeon).", "VASP, LAK single point with band energies (2 atoms, 9×9×9 k-mesh, bands at 72 k-points): 1.7 min on 4 vCPUs (Intel Xeon).", "Together these used 40 vCPU-minutes."]}}